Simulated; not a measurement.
{"formula": "SrIrO3", "space_group": "R-3c", "property": "magnetocrystalline anisotropy and orbital moments", "method": {"name": "r²SCAN with spin–orbit coupling, by second variation with a local stand-in for r²SCAN's exchange–correlation kernel in the spins' response", "program": "dft", "known_error": "On 20 ferromagnetic metals in our tests, given their measured structures and orders, it had the measured easy direction for 15 and the anisotropy constant within a factor of two for 10, but another order can reverse its sign."}, "notes": ["These values belong to the calculated collinear order, which may well not be the real one, and another order would have others.", "The finest k-mesh has 1,568 points, with 139 empty bands and a smearing of 0.1 eV.", "The remaining notes are on the crystal's structure and ground state.", "Without a U, r²SCAN can turn an insulating oxide or halide with moments into a metal.", "The magnetic orders were compared without spin–orbit coupling, which is strong on Ir, and can change which is lowest.", "r²SCAN can give a metal moments that are too large, or that the real one lacks, and can choose the wrong order."], "structure": {"cell": {"a": 5.671, "c": 13.229}, "sites": [["Sr", "6a", 0, 0, 0.25], ["Ir", "6b", 0, 0, 0], ["O", "18e", 0.4273, 0, 0.25]], "relaxed_in": "r²SCAN", "starting_structure": "a calculated one from the Alexandria database"}, "values": {"anisotropy_constant_MJ_per_m3": null}, "ground_state": {"method": "r²SCAN", "program": "dft", "energy_above_hull_meV_per_atom": 57, "magnetic_order": "ferromagnetic"}, "notes_on_the_results": {"notes": ["None of the figures below is given as a value, since it is an oxide or a halide that comes out as a metal, which is often false and then spoils the anisotropy.", "Spin–orbit coupling is added to the collinear state by second variation. In r²SCAN the spin moments within atomic spheres are Ir 0.47, O 0.11 μB. The net spin moment gives μ₀M = 0.19 T.", "The easiest direction comes out as [−0.12 −0.06 1]. Spins along [1 0.50 0.02] cost 6.55 meV per magnetic atom more, and along b, the hardest, 6.96. The barrier between the first two is K = 17.09 MJ/m³, to within about 1.07 from the k-points and their smearing.", "Orbital moments within atomic spheres, in second variation, with the spins along [−0.12 −0.06 1] and then along [1 0.50 0.02], and positive where parallel to the atom's spin: Ir 0.112 and 0.158; O 0.014 and 0.016 μB.", "The remaining notes are on the crystal's structure and ground state.", "The crystal's relaxation began in space group I4/mcm with 10 atoms in the primitive cell, and didn't keep that symmetry.", "The crystal lies 57 meV per atom above another structure of this formula, one built by analogy with a form of CaIrO₃, in space group Cmcm.", "Another structure of this formula, one from the Materials Project in space group C2/c, lies 21 meV per atom below the crystal.", "Spin–orbit coupling takes the ground state's largest spin moment from 0.47 to 0.24 μB."]}, "run_times": {"this_property": ["r²SCAN single point with force-theorem magnetic anisotropy, 2 runs (20 atoms, 196 k-points, spin-polarised): 1.8 min and 9.0 min (1,568-point k-mesh for the non-self-consistent bands) on 16 vCPUs (Intel Xeon).", "pymatgen, Ewald sums of magnetic dipoles: 1 s on 4 vCPUs (AMD EPYC).", "Together these used 2.9 vCPU-hours."]}}